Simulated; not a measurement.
{"film": "amorphous In–Ga–Zn oxide (In:Ga:Zn = 1:4:1)", "defect": "two H in an oxygen vacancy", "series": "Pairs of H in oxygen vacancies in amorphous In–Ga–Zn oxide (In:Ga:Zn = 1:4:1), from site to site", "method": "Plane-wave PAW DFT in our DFT code, at the one k-point (¼, ¼, ¼) and at the film's own fixed lattice. r²SCAN found the structures, with the middle of a smooth cutoff at 330 eV in the searches and then at 540 eV. HSE06, DD-PBE0 and HISS are single points at those structures, at 510 eV. DD-PBE0 has 1/ε∞ = 0.294 of exact exchange, by the film's calculated ε∞, and HISS is a double range-separated hybrid. An even number of electrons was relaxed without spin, and then tested for a lower magnetic state in r²SCAN, but in the hybrids only at saddles with a narrow gap. \"HSE06, relaxed\" is no single point, but has each structure converged again in HSE06. At each charge DFT relaxed starting structures about the site, and for a full shell that stayed there a learned potential proposed more. The lowest form at the site was taken, which needn't be the lowest in the cell. Where hops were searched, it then settled, step by step, into any lower minimum that it reaches with its electrons kept, either over less than 0.2 eV or, if that minimum is no hop away, by a way no higher than its lowest hop. Values are for the settled form unless they say otherwise. At charge 0 only forms with both H on metals were searched, and others may lie lower. At +2, which was searched less widely, the pair is H₂, or one H on metal with a hydroxyl near it. A formation energy has the Fermi level at the conduction edge, counts O from ½O₂ and H from ½H₂ at rest, and has Kumagai and Oba's correction for a charge's images. A level (q/q′) is the Fermi level at which those charges tie. Levels are counted from the same method's conduction edge in the perfect cell, with its atoms at rest, so a negative one is in the gap and a positive one in the band. That edge is at Γ, from a 2×2×2 mesh. Electrons that spread over more than a quarter of the atoms are the band's, and give no value. Atoms' shares and charges, lengths and harmonic wavenumbers are r²SCAN's. A free energy adds the ideal gas and three modes for each atom that comes or goes, and no other change in the film's vibrations or edges. To see whether the glass itself had relaxed, each full shell's form was undone, with any missing O put back in the best of up to 25 holes. A form one hop away wasn't, and may include such a gain. It's the end of one of the lowest few hops, and others may end lower. In, Ga and Zn count as bonded to O within 2.65, 2.35 and 2.5 Å, and to H within 2.45, 2.2 and 2.25. A bond to O is broken or made if it passes that by 0.15 Å on both sides. Coordinates are in Å from the O, the vacant site, the H or the middle of two H.", "film's_making": "The film is modelled by 8 cubic, periodic and stoichiometric cells of 174 atoms, with no surface and no hydrogen of their own. A learned potential cooled each from a melt, at 10 K/ps from 1,900 to 700 K, at no pressure. r²SCAN relaxed the cells to zero pressure, though a cube keeps a shear stress of about 1 GPa, and aged them: it put a vacancy (neutral, and +2) or a proton at each O, or a hydride beside each metal atom, relaxed, undid that and relaxed again, and kept any form that was over 0.04 eV lower with no O–O or metal–metal bond. A wider search can still find lower ones. A sputtered or ALD film isn't made so, and its structure may differ.", "known_errors": "At 34 sites r²SCAN's search was repeated with twice the effort and another seed. Of their 60 forms, 49 kept their energy within 0.05 eV. Seven came out lower, by up to 0.4 eV (about 30% of r²SCAN's gap), and four higher, by up to 0.75. Forms in five compositions were relaxed again in cells eight times as large, in r²SCAN at the lower cutoff and with no new search. Some bare vacancies then gave their electrons to the band, and fell by 0.4 to 1.5 eV (30% of r²SCAN's gap or more), so the small cell can hold forms that a film wouldn't. They were all three neutral ones whose filled level lay within 0.3 eV of the conduction edge, three of 13 from there to 0.7, and seven of nine at +1 within 0.6, but none of 13 deeper forms. With electrons kept at the defect, 39 levels moved by 0.05 eV (root mean square; 4% of that gap), and 81 formation energies by 0.06, but 20 others, in which more than five atoms move over 0.5 Å, by 0.18 (15%). At the same structures, 16 r²SCAN levels differed in VASP by 0.04 eV, and 40 formation energies by 0.07 (root mean squares; 3 and 5% of the gap). From each method's conduction edge, 29 levels lay on average 0.57 eV higher in r²SCAN than in the RPA with G₀W₀'s edge, and 0.40 higher in HSE06 (19 and 14% of G₀W₀'s gap). DD-PBE0's and HISS's differed from the RPA's by 2 and 5% of it (root mean squares), though their gaps are 17% wider.", "lab_check": "We found no measured thermodynamic level or formation energy of this defect in an amorphous film, so those and their trends with composition are unchecked. HSE06's gap of amorphous InGaZnO₄ is 21% under measured ones, and DD-PBE0's and HISS's are 8 to 9% over.", "cell": {"atoms": "In12 Ga48 Zn12 O102", "side_Å": 12.95, "film's_density_g/cm³": 5.53}, "site": "cell 3, site 134 (InGaZn), an O that was chosen at random, apart from its cell's others", "that_O_in_the_perfect_film": {"its_metals_(and_how_many_O_each_has)": "Ga at 1.91 Å (5 O), Zn at 1.92 Å (4 O), In at 2.44 Å (6 O)", "Bader_charge_e": -1.29, "electron's_potential_energy_over_the_mean_at_O_eV": 0.58}, "cell's_gap_eV": {"r²SCAN": 1.98, "HSE06": 3.14, "DD-PBE0": 4.28, "HISS": 4.07, "HSE06, relaxed": 3.17}, "calculated_static_permittivity_in_the_correction": 11.9, "charges": [{"charge": "+2", "starting_structures": "31", "hydrogen_is": "one H on metal and a hydroxyl", "hydrogen": [{"nearest_O_Å": 2.57, "its_metals": "Zn at 1.72 Å (4 O), Ga at 1.78 Å (4 O)", "other_H_Å": 3.495, "Bader_charge_e": -0.46}, {"nearest_O_Å": 0.983, "next_O_Å": 1.9, "between_those_O_Å": 2.79, "nearest_O's_metals": "Zn at 1.99 Å (4 O), Ga at 2.04 Å (5 O), Zn at 2.17 Å (4 O)", "other_H_Å": 3.495, "Bader_charge_e": 0.62}], "from_the_chosen_site_Å": 1.89, "film's_change": {"furthest_move": "Zn by 0.91 Å", "move_over_0.5_Å": "1 Zn", "bonds_broken": "1 Zn–O", "bonds_made": "1 Zn–O"}, "atoms_within_3.5_Å_xyz": "Zn -0.15 0.77 -0.67; H 1.42 0.15 -1.01; H -1.42 -0.15 1.01; O -1.84 0.13 0.16; O 0.13 -0.47 2.04; O 0.71 2.06 0.70; O -0.88 -1.30 -1.85; Ga 1.45 0.82 1.91; Zn 0.48 -2.33 1.46; O -1.21 1.30 -2.42; Ga -2.62 -1.45 -0.87; O 0.39 -3.29 -0.23; Ga -0.18 -0.29 -3.40; Ga 0.27 -2.80 -2.04; Ga 2.65 0.71 -2.17", "H's_wavenumbers_cm⁻¹": [3411, 1346, 967, 945, 832, 758], "formation_energy_eV": {"r²SCAN": 3.28, "HSE06": 3.58, "DD-PBE0": 4.58, "HISS": 4.62, "HSE06, relaxed": 3.63}, "of_which_the_images'_correction_in_r²SCAN_eV": 0.5, "to_add_for_a_free_energy_eV": {"for its O, against 0.2 bar of O₂": {"100 °C": -0.37}, "for its H, against 0.05 bar of H₂": {"100 °C": 0.75}, "note": "Those two gases can't be in equilibrium together. In H₂, water sets a far lower potential for O, which wasn't calculated."}}, {"charge": "+1", "starting_structures": "2, of which 2 gave electrons to the conduction band", "no_form": "r²SCAN found none here, and the hybrids weren't tried."}, {"charge": "0", "starting_structures": "39", "hydrogen_is": "two H on metals", "hydrogen": [{"nearest_O_Å": 2.531, "its_metals": "In at 1.78 Å (5 O)", "other_H_Å": 2.302, "Bader_charge_e": -0.43}, {"nearest_O_Å": 2.507, "its_metals": "Zn at 1.73 Å (3 O), Ga at 1.77 Å (4 O)", "other_H_Å": 2.302, "Bader_charge_e": -0.45}], "from_the_chosen_site_Å": 0.27, "film's_change": {"furthest_move": "Zn by 0.41 Å"}, "atoms_within_3.5_Å_xyz": "H 0.36 -0.99 0.46; H -0.36 0.99 -0.46; Zn -1.94 0.99 0.24; Ga 0.93 1.40 -1.61; In 1.92 -0.90 1.31; O 2.42 0.43 -0.70; O -2.55 -0.64 -1.16; O 1.56 1.12 2.13; Zn -1.13 -1.77 1.97; Ga -0.18 1.48 2.50; O -1.45 0.13 2.54; O -0.58 -0.99 -2.72; Ga -1.47 -2.18 -1.40; O -1.00 2.71 1.37; O -1.52 -2.86 0.36; Ga -1.91 0.37 -2.78; O -0.52 1.78 -2.83", "H's_wavenumbers_cm⁻¹": [1569, 1370, 892, 804, 728, 487], "formation_energy_eV": {"r²SCAN": 3.54, "HSE06": 3.38, "DD-PBE0": 3.39, "HISS": 3.62, "HSE06, relaxed": 3.37}, "to_add_for_a_free_energy_eV": {"for its O, against 0.2 bar of O₂": {"100 °C": -0.37}, "for its H, against 0.05 bar of H₂": {"100 °C": 0.59, "250 °C": 0.83}, "note": "Those two gases can't be in equilibrium together. In H₂, water sets a far lower potential for O, which wasn't calculated."}}], "level_(+2/0)_from_the_conduction_edge_eV": {"r²SCAN": 0.13, "HSE06": -0.1, "DD-PBE0": -0.59, "HISS": -0.5, "HSE06, relaxed": -0.13}, "stable_charge_at_the_conduction_edge,_before_any_hop": {"r²SCAN": "+2", "HSE06": "0", "DD-PBE0": "0", "HISS": "0", "HSE06, relaxed": "0"}, "those_methods_agree_on_it": false, "formation_energy_of_this_site's_vacancy_with_no_H,_before_any_settling_elsewhere,_by_charge_eV": {"+2": {"r²SCAN": 3.22, "HSE06": 3.48, "DD-PBE0": 4.5, "HISS": 4.57, "HSE06, relaxed": 3.52}, "0": {"r²SCAN": 3.85, "HSE06": 3.73, "DD-PBE0": 3.86, "HISS": 4.31, "HSE06, relaxed": 3.68}}, "energy_of_filling_it_from_H₂,_for_each_H,_with_electrons_at_the_conduction_edge_eV": {"from charge 0 to 0": {"r²SCAN": -0.16, "HSE06": -0.18, "DD-PBE0": -0.23, "HISS": -0.35, "HSE06, relaxed": -0.16}, "from charge +2 to 0": {"r²SCAN": 0.16, "HSE06": -0.05, "DD-PBE0": -0.56, "HISS": -0.47, "HSE06, relaxed": -0.08}}, "note_on_the_runs": "A run of rough relaxations has up to four, with the time of all and the steps of the longest.", "run_times": ["rough r²SCAN relaxations of a search, in our DFT code, 23 runs (174 to 175 atoms): 87 to 1,094 s each on 4 vCPUs (AMD EPYC, Intel Xeon).", "relaxations with a learned potential, and not DFT, 2 runs (175 atoms): 5 to 8 s each on one shared H100.", "r²SCAN relaxation and single point, in our DFT code, 3 runs (174 to 175 atoms): 162 to 639 s each on 8 vCPUs (AMD EPYC, Intel Xeon).", "single points in HSE06, DD-PBE0, HISS, with the search for lower states, in our DFT code, 2 runs (175 atoms): 54 to 65 s each on one H100.", "HSE06 relaxation and single point, in our DFT code, 2 runs (175 atoms): 25 to 26 s each on one H100.", "r²SCAN force constants by finite differences, in our DFT code, 3 runs (174 to 175 atoms): 177 to 462 s each on 8 vCPUs (AMD EPYC).", "the molecule O₂ in each method, in our DFT code (2 atoms): 68 s on one H200.", "the molecule H₂ in each method, in our DFT code (2 atoms): 68 s on one H200.", "single points in HSE06, DD-PBE0, HISS, with the search for lower states, in our DFT code (174 atoms): 748 s on 16 vCPUs (AMD EPYC).", "HSE06 relaxation and single point, in our DFT code (174 atoms): 477 s on 16 vCPUs (AMD EPYC).", "single points in r²SCAN, HSE06, DD-PBE0, HISS, with the search for lower states, in our DFT code (174 atoms): 3,505 s on 32 vCPUs (Intel Xeon).", "single points in HSE06, with the search for lower states, in our DFT code (174 atoms): 40 s on one H100."]}